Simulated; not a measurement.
{"material": "amorphous Nb₀.₉Hf₀.₁O₂.₄₅ on GaN", "family": "amorphous insulators on GaN and silicon carbide", "design": {"channel": "GaN", "host": "Nb", "guest": "Hf", "share": 0.1, "nitrogen": 0}, "what": "one cell of amorphous Nb₀.₉Hf₀.₁O₂.₄₅", "formula": "Hf3Nb26O71", "method": "Quenched from the melt with the learned potential PET-MAD, which also gave the vibrations, and relaxed with its cell in r²SCAN (our DFT code). The gap with vibrations is from one snapshot, so its difference from the gap at rest is noisy. A gap is at Γ. It passes over one filled level for every 20 anions, and up to as many empty ones that are spread over fewer than ten atoms. The number of empty levels that are passed over is 0 in r²SCAN, 0 in HSE06, and in dielectric-dependent PBE0 0 at rest and 1 in the snapshot. So those four gaps may not all end on the same level. With no empty level passed over in each, and the same filled ones, the gaps would be 3.48, 4.50, 5.16 and 4.77 eV. Our DFT code is version 0.2.0, and VASP is version 6.6.1, in our patched build r10. PET-MAD gives forces in two ways, as the gradient of its energy and by a quicker direct prediction, which needn't agree with it. This cell was quenched with the gradient, and the glasses in the method's own check against measurements with the direct forces. The optical permittivity is from r²SCAN in VASP.", "check_against_measurements": {"summary": "Barriers for holes were compared with 18 photoemission values from three groups, mostly of simple oxides on GaN. A change of insulator within one group's values was 0.63 eV off, against 1.03 eV for predicting no change, but among the metal oxides alone it was hardly better than predicting no change. Barriers for electrons failed the same check (1.6 eV off, no better than no change), and oxynitrides, the interface's own dipole and the other properties are unchecked.", "properties": {"barrier for holes": {"bar": "missed, with an error in a change of 0.63 eV, where 0.5 was allowed and predicting no change gives 1.03", "least_change_taken_as_resolved": "0.65 eV"}}, "failed": {"barrier for electrons": "an error in a change of 1.63 eV, against a bar of 0.50 and 1.60 for predicting no change"}}, "known_limit": "Against 12 measured cases on GaN and SiC, ten of this method's conduction edges were within about 0.8 eV, as often high as low. MgO's was about 3 eV too low, and that of an oxide of Al and Ti 1.5 eV too high. So a change in the barrier for electrons between insulators was no better than predicting none.", "caveats": ["By our own rule, a cell is partly crystallised if its cations' strongest Bragg peak is over half a perfect crystal's. Glassy ones have 0.15 to 0.4 of it, and some lie between.", "The hybrid's gaps of these glasses can miss those of real films by about 2 eV either way. Silica's is 9.9 eV against a measured 8.9 (Afanas'ev and Stesmans, 2000), and MgO's barriers on GaN are 2.3 eV for holes and 0.1 for electrons, against a measured 1.2 and 2.8 (Supardan and colleagues, 2019)."], "quench_ps": 13.8, "partly_crystallised": false, "density_g_cm3": 4.265, "optical_permittivity_zz": 4.194, "gap_ev": {"r2scan": 3.48, "hse06": 4.497, "dielectric_dependent_pbe0": 5.156, "dielectric_dependent_pbe0_with_vibrations": 4.963}, "cations": {"Hf": {"anions_around": 6.0, "median_bond_angstrom": 2.108}, "Nb": {"anions_around": 5.308, "median_bond_angstrom": 1.944}}, "largest_force_left_ev_angstrom": 0.028, "structure_from_learned_potential": {"lattice_angstrom": [[11.774, 0.0, 0.0], [0.0, 11.774, 0.0], [0.0, 0.0, 11.774]], "sites_fractional": [["Hf", 0.3872, 0.8426, 0.5967], ["Nb", 0.6215, 0.2456, 0.336], ["Hf", 0.5832, 0.6297, 0.1042], ["Nb", 0.8286, 0.0714, 0.6845], ["Nb", 0.0937, 0.4737, 0.4926], ["O", 0.8644, 0.7412, 0.866], ["O", 0.4401, 0.8857, 0.2484], ["Nb", 0.8774, 0.046, 0.103], ["O", 0.8781, 0.6603, 0.117], ["O", 0.9072, 0.9208, 0.713], ["O", 0.7795, 0.6173, 0.4086], ["O", 0.5208, 0.5437, 0.8594], ["O", 0.4449, 0.4497, 0.638], ["Nb", 0.2363, 0.842, 0.8402], ["O", 0.2354, 0.1825, 0.9943], ["O", 0.2069, 0.8198, 0.287], ["O", 0.7104, 0.0926, 0.5853], ["O", 0.4454, 0.1675, 0.0885], ["O", 0.0917, 0.3359, 0.5798], ["O", 0.8078, 0.7348, 0.605], ["O", 0.6345, 0.7565, 0.7759], ["O", 0.6277, 0.8284, 0.4151], ["Nb", 0.4176, 0.4682, 0.2465], ["O", 0.5335, 0.272, 0.4885], ["Nb", 0.5414, 0.0012, 0.7686], ["O", 0.2799, 0.0786, 0.2437], ["Nb", 0.7834, 0.8014, 0.7472], ["Nb", 0.3926, 0.5769, 0.5405], ["O", 0.9685, 0.5584, 0.9578], ["O", 0.5413, 0.7388, 0.9881], ["O", 0.645, 0.1838, 0.1842], ["O", 0.1117, 0.9775, 0.7906], ["O", 0.8954, 0.1874, 0.1692], ["O", 0.9935, 0.1871, 0.3785], ["O", 0.102, 0.7682, 0.8903], ["Nb", 0.1374, 0.0794, 0.9142], ["Nb", 0.8341, 0.7982, 0.1998], ["O", 0.7888, 0.4664, 0.7824], ["O", 0.8077, 0.9781, 0.4275], ["O", 0.6262, 0.3156, 0.7178], ["Nb", 0.8606, 0.4842, 0.0553], ["O", 0.9244, 0.8575, 0.0631], ["O", 0.125, 0.2474, 0.1744], ["O", 0.0167, 0.7815, 0.5618], ["O", 0.5325, 0.6088, 0.2747], ["Nb", 0.9209, 0.6874, 0.484], ["Nb", 0.6503, 0.9785, 0.4712], ["Nb", 0.4932, 0.685, 0.8394], ["O", 0.9286, 0.4227, 0.1846], ["O", 0.4284, 0.6883, 0.6766], ["Nb", 0.3, 0.1971, 0.1392], ["O", 0.3935, 0.487, 0.409], ["O", 0.4528, 0.5214, 0.1017], ["Nb", 0.6342, 0.6705, 0.387], ["O", 0.7574, 0.0886, 0.0063], ["O", 0.4107, 0.9067, 0.7703], ["O", 0.007, 0.0643, 0.9966], ["O", 0.1221, 0.2018, 0.8031], ["O", 0.5483, 0.3764, 0.2746], ["Nb", 0.1572, 0.6736, 0.2575], ["Nb", 0.3204, 0.9346, 0.3154], ["O", 0.8398, 0.3523, 0.9726], ["O", 0.2464, 0.9582, 0.9517], ["O", 0.3277, 0.3382, 0.2081], ["O", 0.6912, 0.7293, 0.2117], ["O", 0.5507, 0.0404, 0.9227], ["Nb", 0.6062, 0.1565, 0.0307], ["O", 0.2745, 0.5775, 0.2436], ["Nb", 0.0041, 0.2899, 0.252], ["O", 0.327, 0.264, 0.6594], ["O", 0.9522, 0.077, 0.5837], ["O", 0.7075, 0.5249, 0.0643], ["O", 0.179, 0.0812, 0.6002], ["O", 0.5589, 0.6073, 0.5055], ["O", 0.771, 0.9463, 0.1815], ["O", 0.5487, 0.929, 0.5995], ["O", 0.9612, 0.543, 0.5495], ["O", 0.225, 0.8433, 0.6699], ["O", 0.0818, 0.9557, 0.4485], ["Nb", 0.7491, 0.3348, 0.8289], ["Nb", 0.4934, 0.2994, 0.6347], ["Hf", 0.0699, 0.9364, 0.6239], ["O", 0.2252, 0.5358, 0.5519], ["O", 0.975, 0.9946, 0.2415], ["O", 0.9097, 0.7817, 0.3393], ["O", 0.5814, 0.0795, 0.3798], ["O", 0.0973, 0.6891, 0.1137], ["O", 0.8376, 0.2045, 0.7706], ["O", 0.0643, 0.622, 0.3813], ["Nb", 0.9825, 0.7174, 0.9886], ["Nb", 0.1783, 0.2223, 0.656], ["O", 0.6253, 0.283, 0.9466], ["Nb", 0.9603, 0.0315, 0.3916], ["O", 0.3524, 0.9528, 0.4686], ["O", 0.4976, 0.1347, 0.7107], ["O", 0.3569, 0.7218, 0.4782], ["O", 0.0856, 0.3962, 0.3547], ["O", 0.33, 0.725, 0.8808], ["O", 0.7584, 0.2804, 0.3729], ["O", 0.7124, 0.9644, 0.7652]]}, "structure_after_r2scan": {"lattice_angstrom": [[11.419, 0.149, 0.191], [0.149, 11.666, -0.045], [0.191, -0.045, 11.95]], "sites_fractional": [["Hf", 0.405, 0.8482, 0.5931], ["Nb", 0.6353, 0.2649, 0.3291], ["Hf", 0.5754, 0.618, 0.1023], ["Nb", 0.8399, 0.0792, 0.6807], ["Nb", 0.0812, 0.4757, 0.5089], ["O", 0.8666, 0.7347, 0.8564], ["O", 0.4298, 0.8938, 0.2501], ["Nb", 0.8739, 0.0332, 0.1086], ["O", 0.8601, 0.6483, 0.0852], ["O", 0.9179, 0.922, 0.7083], ["O", 0.7776, 0.6571, 0.3983], ["O", 0.5415, 0.5429, 0.8414], ["O", 0.4551, 0.4569, 0.6337], ["Nb", 0.2406, 0.8458, 0.8302], ["O", 0.2115, 0.1791, 0.0169], ["O", 0.206, 0.8063, 0.2874], ["O", 0.728, 0.0974, 0.5763], ["O", 0.4289, 0.1577, 0.0975], ["O", 0.0959, 0.3363, 0.5917], ["O", 0.8076, 0.7395, 0.6093], ["O", 0.6274, 0.7931, 0.7823], ["O", 0.5996, 0.8379, 0.4142], ["Nb", 0.3959, 0.4735, 0.2485], ["O", 0.5662, 0.2824, 0.4917], ["Nb", 0.5473, 0.0035, 0.7733], ["O", 0.2626, 0.0752, 0.2592], ["Nb", 0.7908, 0.8117, 0.7459], ["Nb", 0.3843, 0.5808, 0.5413], ["O", 0.9885, 0.5439, 0.9483], ["O", 0.5383, 0.7262, 0.9861], ["O", 0.6348, 0.1947, 0.1833], ["O", 0.1183, 0.9824, 0.7848], ["O", 0.8849, 0.1734, 0.173], ["O", 0.9642, 0.1705, 0.3784], ["O", 0.1044, 0.7668, 0.8787], ["Nb", 0.1347, 0.0797, 0.9163], ["Nb", 0.836, 0.7802, 0.1878], ["O", 0.7909, 0.473, 0.856], ["O", 0.824, 0.9465, 0.433], ["O", 0.6483, 0.3347, 0.7192], ["Nb", 0.8554, 0.4675, 0.0294], ["O", 0.9145, 0.8491, 0.0576], ["O", 0.1069, 0.2526, 0.2026], ["O", 0.0076, 0.8075, 0.5298], ["O", 0.506, 0.6196, 0.2678], ["Nb", 0.9208, 0.6926, 0.4752], ["Nb", 0.663, 0.9815, 0.4685], ["Nb", 0.5031, 0.6855, 0.8331], ["O", 0.9252, 0.4208, 0.1647], ["O", 0.4428, 0.6918, 0.6693], ["Nb", 0.2772, 0.1941, 0.1584], ["O", 0.3764, 0.4923, 0.4108], ["O", 0.4417, 0.5097, 0.102], ["Nb", 0.6151, 0.6831, 0.3731], ["O", 0.7387, 0.0629, 0.0243], ["O", 0.4035, 0.9198, 0.7606], ["O", 0.9935, 0.0565, 0.9874], ["O", 0.1395, 0.2065, 0.8101], ["O", 0.543, 0.3871, 0.2838], ["Nb", 0.129, 0.6779, 0.2549], ["Nb", 0.308, 0.9322, 0.3305], ["O", 0.8412, 0.3131, 0.9848], ["O", 0.2457, 0.9576, 0.948], ["O", 0.3198, 0.332, 0.2261], ["O", 0.6828, 0.7187, 0.2048], ["O", 0.538, 0.0333, 0.9264], ["Nb", 0.5904, 0.1476, 0.0379], ["O", 0.2449, 0.5662, 0.2411], ["Nb", 0.9681, 0.2976, 0.2659], ["O", 0.3464, 0.267, 0.6564], ["O", 0.9691, 0.0773, 0.5808], ["O", 0.6989, 0.4993, 0.0707], ["O", 0.1979, 0.0847, 0.6058], ["O", 0.5599, 0.5989, 0.4866], ["O", 0.7761, 0.9319, 0.2043], ["O", 0.5654, 0.9385, 0.6033], ["O", 0.9497, 0.5557, 0.5669], ["O", 0.231, 0.8375, 0.6614], ["O", 0.1201, 0.9687, 0.4393], ["Nb", 0.7475, 0.3278, 0.8479], ["Nb", 0.5151, 0.3089, 0.6353], ["Hf", 0.0869, 0.9413, 0.616], ["O", 0.2175, 0.5407, 0.5675], ["O", 0.9932, 0.9857, 0.2344], ["O", 0.9505, 0.7529, 0.3], ["O", 0.6123, 0.0938, 0.3791], ["O", 0.0879, 0.6926, 0.1061], ["O", 0.849, 0.211, 0.771], ["O", 0.067, 0.6136, 0.4003], ["Nb", 0.9864, 0.7017, 0.9736], ["Nb", 0.1938, 0.2264, 0.663], ["O", 0.6161, 0.2689, 0.9437], ["Nb", 0.9763, 0.015, 0.3834], ["O", 0.3671, 0.9597, 0.4712], ["O", 0.5236, 0.1455, 0.7202], ["O", 0.3607, 0.7275, 0.4771], ["O", 0.0364, 0.3936, 0.38], ["O", 0.3349, 0.7237, 0.8699], ["O", 0.7813, 0.3138, 0.3355], ["O", 0.7238, 0.982, 0.7683]]}, "run_times": ["r²SCAN and HSE06 on the channel's crystal in our DFT code (4 atoms): 11 s on 16 vCPUs (Intel Xeon).", "melt and quench of the insulator on the channel with PET-MAD, 10 runs (284 atoms): 696 to 1,613 s each on 16 vCPUs (AMD EPYC, Intel Xeon).", "r²SCAN relaxation of the stack in our DFT code, 10 runs (374 atoms): 501 to 813 s each on 16 vCPUs (AMD EPYC, Intel Xeon).", "melt, quench and vibrations of the glass with PET-MAD, on its energy's gradient, 6 runs (100 atoms): 2,597 to 3,628 s each on 4 vCPUs (AMD EPYC, Intel Xeon).", "r²SCAN relaxation of the glass in our DFT code, 6 runs (100 atoms): 145 to 1,783 s each on 16 vCPUs (AMD EPYC, Intel Xeon).", "levels of the glass in our DFT code, once with HSE06 and twice with dielectric-dependent PBE0, 6 runs (100 atoms): 257 to 800 s each on 16 vCPUs (AMD EPYC, Intel Xeon)."]}